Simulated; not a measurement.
{"material": "Mg₂Au on 3C-SiC(001)", "family": "contacts to silicon carbide", "design": {"semiconductor": "3C-SiC", "face": "(001)", "contact": "Mg2Au"}, "name": "Mg₂Au on 3C-SiC(001)", "semiconductor": "3C-SiC", "semiconductor_face": "(001)", "contact": "Mg2Au", "contact_structure": "relaxed from COD 1510233", "contact_space_group": "Pnma", "spin": "none, so any magnetic order is left out", "terminating_element": null, "segregated_element": null, "method": "Periodic cells of alternating semiconductor and contact, each with two interfaces and its own orientation of the contact, which takes the strain. The learned potential PET-MAD chose each cell's endings and arrangement. Our DFT code then relaxed all but the semiconductor's middle in r²SCAN (PAW, 480 eV). A barrier joins r²SCAN's Fermi level to the bulk's HSE06 band edges through the electrostatic potential in that middle, with spin–orbit coupling in the valence edge. It and the interface energy are means of the cell's two interfaces. The interface energy is against the bulk semiconductor and the strained contact, whose strain energy is the learned potential's, at the chemical potentials given, which are in the middle of any range that is left free, and against the pure element for any added atoms. That with no reservoir has each cell at the potentials that favour it least, of those that the two crystals allow. A relaxation has settled once its forces are under 0.12 eV/Å and the next step promises under 0.03 eV, or once they are under 0.35 eV/Å and two steps have gained under 0.03 eV.", "check_against_measurements": {"summary": "This method failed its comparison with measurements on such contacts. Against 8 published barriers of cleanly laid or reacted contacts on bare 6H-SiC, it was 0.39 eV off (root mean square), and 0.18 eV too high on average. Seven more, on oxygen-covered 3C-SiC, were 0.71 eV too low. Over all 15, the difference between two contacts was 0.51 eV off, which is worse than the 0.41 eV of predicting none, and had the right sign in only 12 of 23 pairs that differ by 0.2 eV or more. Most compounds, and interface energies, are unchecked. The calculated gaps are 0.11 to 0.14 eV under the measured ones in Hara's thesis (Kyoto University). So these values are this method's, and aren't known to be a real contact's.", "properties": {}}, "notes": ["every interface is clean and at 0 K; the search lets the outer 3 to 4 Å of each crystal mix, which for a reactive metal can take up most or all of the contact, as that may be only 11 Å thick", "the search is short and can miss the lowest arrangement, and the barriers have no image lowering or band bending", "the k-mesh is shifted to leave out the zone's centre, so states at a band's very edge aren't sampled; a negative barrier means that the Fermi level lies in the band, and its size is rough", "VASP supplied the band edges' small steps from the k-mesh to the true extrema, and the spin–orbit shift"], "electron_barrier_eV": 0.57, "hole_barrier_eV": 1.65, "hse06_band_gap_eV": 2.22, "interface_energy_J_per_m2": 1.9, "interface_energy_with_no_reservoir_J_per_m2": 2.44, "values_are": "means over the cells", "cells_without_a_result": 0, "barrier_standard_error_eV": 0.16, "barrier_standard_error_is": "from the 0.27 eV by which such a contact's cells usually scatter", "chemical_potentials_against_the_elements_eV": {"Si": -0.36, "C": -0.36, "Mg": -0.39, "Au": -0.78}, "cells": [{"contact_face": "(100)", "contact_strains_percent": [3.8, -2.4], "area_angstrom2": 75.8, "formula": "C72Au20Mg32Si80", "electron_barrier_eV": 0.68, "hole_barrier_eV": 1.54, "interface_energy_J_per_m2": 1.91, "rough_electron_barriers_at_the_semiconductors_upper_and_lower_faces_from_the_field_in_its_middle_eV": [0.6, 0.76], "k_mesh": [4, 4, 1], "largest_force_eV_per_angstrom": 0.038, "relaxation_settled": true, "thickest_mixed_layer_angstrom": 0.0, "contact_atoms": 52, "contact_atoms_over_3.6_angstrom_from_the_semiconductors": 36, "structure_from_the_learned_potential": {"lattice_angstrom": [[6.157, 6.157, 0.0], [-6.157, 6.157, 0.0], [0.007, -0.221, 34.915]], "species": ["Au", "Au", "Au", "Au", "Mg", "Mg", "Mg", "Mg", "Mg", "Mg", "Mg", "Mg", "Au", "Au", "Au", "Au", "Si", "Si", "Si", "Si", "Si", "Si", "Si", "Si", "C", "C", "C", "C", "C", "C", "C", "C", "Si", "Si", "Si", "Si", "Si", "Si", "Si", "Si", "C", "C", "C", "C", "C", "C", "C", "C", "Si", "Si", "Si", "Si", "Si", "Si", "Si", "Si", "C", "C", "C", "C", "C", "C", "C", "C", "Si", "Si", "Si", "Si", "Si", "Si", "Si", "Si", "C", "C", "C", "C", "C", "C", "C", "C", "Si", "Si", "Si", "Si", "Si", "Si", "Si", "Si", "C", "C", "C", "C", "C", "C", "C", "C", "Si", "Si", "Si", "Si", "Si", "Si", "Si", "Si", "C", "C", "C", "C", "C", "C", "C", "C", "Si", "Si", "Si", "Si", "Si", "Si", "Si", "Si", "C", "C", "C", "C", "C", "C", "C", "C", "Si", "Si", "Si", "Si", "Si", "Si", "Si", "Si", "C", "C", "C", "C", "C", "C", "C", "C", "Si", "Si", "Si", "Si", "Si", "Si", "Si", "Si", "C", "C", "C", "C", "C", "C", "C", "C", "Si", "Si", "Si", "Si", "Si", "Si", "Si", "Si", "Au", "Au", "Au", "Au", "Mg", "Mg", "Mg", "Mg", "Mg", "Mg", "Mg", "Mg", "Au", "Au", "Au", "Au", "Mg", "Mg", "Mg", "Mg", "Mg", "Mg", "Mg", "Mg", "Au", "Au", "Au", "Au", "Mg", "Mg", "Mg", "Mg", "Mg", "Mg", "Mg", "Mg"], "cartesian_positions_angstrom": [[-1.221, 3.778, -15.069], [-4.3, 6.856, -15.069], [0.263, 8.316, -14.902], [3.342, 5.237, -14.902], [-0.827, 1.114, -14.816], [-3.905, 4.193, -14.816], [-1.62, 6.339, -13.711], [1.458, 3.261, -13.711], [-1.371, 9.819, -13.025], [1.708, 6.74, -13.026], [-2.129, 2.972, -12.636], [-5.207, 6.051, -12.636], [4.383, 6.414, -12.416], [1.304, 9.493, -12.416], [-0.051, 4.751, -12.099], [-3.13, 7.83, -12.099], [-1.314, 7.722, -10.371], [1.765, 4.644, -10.372], [4.241, 4.673, -10.352], [1.162, 7.752, -10.352], [-1.775, 4.626, -10.308], [1.304, 1.547, -10.308], [-1.149, 1.478, -10.31], [-4.228, 4.556, -10.31], [-1.542, 9.271, -9.289], [1.536, 6.193, -9.289], [-1.537, 3.052, -9.27], [-4.615, 6.13, -9.27], [-1.546, 6.18, -9.26], [1.533, 3.102, -9.26], [4.623, 6.149, -9.222], [1.544, 9.227, -9.222], [-0.002, 6.158, -8.183], [-3.08, 9.237, -8.184], [-3.076, 6.175, -8.173], [0.002, 3.097, -8.173], [-0.01, 9.27, -8.176], [3.068, 6.192, -8.177], [0.009, 12.278, -8.164], [3.087, 9.199, -8.164], [0.006, 1.536, -7.096], [3.071, 4.63, -7.096], [-3.072, 4.614, -7.095], [-0.007, 7.708, -7.096], [-0.003, 4.627, -7.081], [-3.081, 7.706, -7.082], [0.0, 10.773, -7.057], [3.079, 7.694, -7.058], [-1.54, 7.7, -5.993], [1.539, 4.622, -5.993], [1.538, 1.542, -5.992], [-1.54, 4.621, -5.991], [1.531, 7.7, -5.989], [4.609, 4.622, -5.989], [-4.611, 4.616, -5.988], [-1.532, 1.537, -5.988], [-1.537, 3.079, -4.902], [-1.54, 6.16, -4.902], [-4.616, 6.158, -4.902], [1.538, 3.081, -4.902], [1.536, 6.16, -4.901], [1.54, 9.236, -4.898], [-1.542, 9.238, -4.901], [4.618, 6.158, -4.898], [0.0, 0.0, -3.81], [0.0, 3.079, -3.81], [-3.079, 3.079, -3.81], [-3.079, 6.157, -3.81], [3.079, 3.079, -3.81], [3.079, 6.157, -3.81], [0.0, 6.157, -3.81], [0.0, 9.236, -3.81], [0.0, 1.539, -2.721], [0.0, 4.618, -2.721], [-3.079, 4.618, -2.721], [-3.079, 7.696, -2.721], [3.079, 4.618, -2.721], [3.079, 7.696, -2.721], [0.0, 7.696, -2.721], [0.0, 10.775, -2.721], [1.539, 10.775, -1.633], [1.539, 1.539, -1.633], [4.618, 7.696, -1.633], [-1.539, 4.618, -1.633], [-1.539, 7.696, -1.633], [4.618, 4.618, -1.633], [1.539, 4.618, -1.633], [1.539, 7.696, -1.633], [-4.618, 6.157, -0.544], [1.539, 3.079, -0.544], [-1.539, 3.079, -0.544], [-1.539, 6.157, -0.544], [-1.539, 9.236, -0.544], [4.618, 6.157, -0.544], [1.539, 6.157, -0.544], [1.539, 9.236, -0.544], [-3.079, 3.079, 0.544], [-3.079, 6.157, 0.544], [0.0, 0.0, 0.544], [0.0, 3.079, 0.544], [0.0, 6.157, 0.544], [0.0, 9.236, 0.544], [3.079, 3.079, 0.544], [3.079, 6.157, 0.544], [-3.079, 4.618, 1.633], [-3.079, 7.696, 1.633], [0.0, 1.539, 1.633], [0.0, 4.618, 1.633], [0.0, 7.696, 1.633], [0.0, 10.775, 1.633], [3.079, 4.618, 1.633], [3.079, 7.696, 1.633], [4.618, 7.696, 2.721], [-1.539, 4.618, 2.721], [-4.618, 4.618, 2.721], [1.539, 1.539, 2.721], [1.539, 4.618, 2.721], [1.539, 7.696, 2.721], [-1.539, 7.696, 2.721], [4.618, 4.618, 2.721], [-1.539, 3.079, 3.81], [-1.539, 6.157, 3.81], [-4.618, 6.157, 3.81], [1.539, 3.079, 3.81], [1.539, 6.157, 3.81], [1.539, 9.236, 3.81], [-1.539, 9.236, 3.81], [4.618, 6.157, 3.81], [-0.003, 0.005, 4.897], [-0.0, 3.074, 4.9], [-3.082, 3.083, 4.898], [-3.079, 6.152, 4.9], [3.079, 3.077, 4.898], [3.083, 6.151, 4.897], [0.001, 6.156, 4.898], [0.004, 9.229, 4.897], [3.081, 7.696, 5.973], [0.002, 10.774, 5.972], [-3.081, 7.693, 5.988], [-0.002, 4.615, 5.989], [3.092, 4.612, 6.0], [0.012, 7.69, 6.0], [-0.011, 1.54, 6.005], [-3.091, 4.619, 6.006], [-1.542, 7.689, 7.073], [1.538, 4.611, 7.072], [-1.503, 10.768, 7.079], [1.575, 7.688, 7.078], [-1.537, 4.611, 7.083], [-4.616, 7.691, 7.083], [4.586, 7.704, 7.088], [1.506, 10.782, 7.088], [-1.544, 6.153, 8.142], [4.623, 6.153, 8.138], [1.535, 3.076, 8.143], [1.544, 9.231, 8.138], [1.576, 6.15, 8.185], [-1.502, 9.228, 8.185], [-1.574, 3.077, 8.212], [-4.653, 6.156, 8.211], [3.08, 3.238, 9.207], [0.001, 6.316, 9.206], [0.05, 8.873, 9.237], [3.129, 5.794, 9.237], [0.008, 2.89, 9.254], [-3.071, 5.969, 9.254], [-0.053, 0.39, 9.259], [-3.131, 3.468, 9.26], [-0.051, 4.662, 11.083], [-3.13, 7.74, 11.083], [1.538, 9.343, 11.273], [4.616, 6.265, 11.273], [-0.446, 7.433, 11.629], [2.632, 4.355, 11.629], [0.368, 2.01, 11.951], [-2.711, 5.088, 11.951], [2.908, 7.649, 12.724], [-0.171, 10.727, 12.724], [0.683, 5.461, 13.659], [-2.395, 8.54, 13.659], [-4.344, 6.56, 13.776], [-1.265, 3.481, 13.776], [0.288, 8.13, 14.132], [3.366, 5.052, 14.132], [2.218, 10.047, 14.497], [5.296, 6.969, 14.497], [-1.825, 6.014, 15.07], [1.253, 2.935, 15.07], [-0.751, 10.165, 15.739], [2.328, 7.087, 15.739], [-4.787, 6.126, 16.533], [-1.708, 3.047, 16.533], [-2.84, 8.074, 16.631], [0.238, 4.996, 16.631], [1.79, 9.628, 17.194], [4.869, 6.55, 17.194], [-0.172, 7.662, 17.266], [2.906, 4.583, 17.266], [-2.282, 5.553, 18.118], [0.797, 2.474, 18.118], [-0.286, 10.636, 18.76], [2.792, 7.557, 18.76], [-2.392, 8.497, 19.285], [0.686, 5.419, 19.285]]}, "structure_relaxed_in_r2scan": {"lattice_angstrom": [[6.157, 6.157, 0.0], [-6.157, 6.157, 0.0], [0.02, -0.232, 34.918]], "species": ["Au", "Au", "Au", "Au", "Mg", "Mg", "Mg", "Mg", "Mg", "Mg", "Mg", "Mg", "Au", "Au", "Au", "Au", "Si", "Si", "Si", "Si", "Si", "Si", "Si", "Si", "C", "C", "C", "C", "C", "C", "C", "C", "Si", "Si", "Si", "Si", "Si", "Si", "Si", "Si", "C", "C", "C", "C", "C", "C", "C", "C", "Si", "Si", "Si", "Si", "Si", "Si", "Si", "Si", "C", "C", "C", "C", "C", "C", "C", "C", "Si", "Si", "Si", "Si", "Si", "Si", "Si", "Si", "C", "C", "C", "C", "C", "C", "C", "C", "Si", "Si", "Si", "Si", "Si", "Si", "Si", "Si", "C", "C", "C", "C", "C", "C", "C", "C", "Si", "Si", "Si", "Si", "Si", "Si", "Si", "Si", "C", "C", "C", "C", "C", "C", "C", "C", "Si", "Si", "Si", "Si", "Si", "Si", "Si", "Si", "C", "C", "C", "C", "C", "C", "C", "C", "Si", "Si", "Si", "Si", "Si", "Si", "Si", "Si", "C", "C", "C", "C", "C", "C", "C", "C", "Si", "Si", "Si", "Si", "Si", "Si", "Si", "Si", "C", "C", "C", "C", "C", "C", "C", "C", "Si", "Si", "Si", "Si", "Si", "Si", "Si", "Si", "Au", "Au", "Au", "Au", "Mg", "Mg", "Mg", "Mg", "Mg", "Mg", "Mg", "Mg", "Au", "Au", "Au", "Au", "Mg", "Mg", "Mg", "Mg", "Mg", "Mg", "Mg", "Mg", "Au", "Au", "Au", "Au", "Mg", "Mg", "Mg", "Mg", "Mg", "Mg", "Mg", "Mg"], "cartesian_positions_angstrom": [[-1.217, 3.798, -15.008], [-4.296, 6.877, -15.008], [0.237, 8.328, -14.879], [3.316, 5.25, -14.879], [-0.855, 1.107, -14.82], [-3.934, 4.185, -14.82], [-1.579, 6.405, -13.729], [1.5, 3.326, -13.729], [-1.377, 9.843, -13.027], [1.702, 6.764, -13.027], [-2.147, 2.976, -12.615], [-5.226, 6.055, -12.615], [4.375, 6.431, -12.386], [1.297, 9.51, -12.386], [-0.043, 4.749, -12.063], [-3.122, 7.828, -12.063], [-1.306, 7.713, -10.35], [1.773, 4.635, -10.35], [4.252, 4.665, -10.342], [1.174, 7.744, -10.342], [-1.788, 4.614, -10.288], [1.29, 1.536, -10.288], [-1.156, 1.476, -10.293], [-4.234, 4.554, -10.293], [-1.541, 9.266, -9.282], [1.537, 6.188, -9.282], [-1.534, 3.045, -9.259], [-4.612, 6.123, -9.259], [-1.542, 6.171, -9.254], [1.536, 3.093, -9.254], [4.622, 6.144, -9.214], [1.544, 9.222, -9.213], [0.001, 6.15, -8.183], [-3.078, 9.228, -8.183], [-3.074, 6.172, -8.169], [0.004, 3.093, -8.169], [-0.008, 9.268, -8.17], [3.07, 6.19, -8.17], [0.007, 12.269, -8.158], [3.086, 9.19, -8.157], [0.008, 1.531, -7.093], [3.072, 4.622, -7.096], [-3.071, 4.61, -7.093], [-0.006, 7.702, -7.095], [-0.001, 4.622, -7.078], [-3.08, 7.7, -7.077], [0.001, 10.768, -7.05], [3.08, 7.689, -7.05], [-1.538, 7.696, -5.993], [1.541, 4.618, -5.994], [1.538, 1.54, -5.991], [-1.54, 4.618, -5.991], [1.53, 7.697, -5.988], [4.609, 4.619, -5.988], [-4.608, 4.612, -5.987], [-1.53, 1.534, -5.987], [-1.536, 3.078, -4.9], [-1.54, 6.157, -4.9], [-4.615, 6.156, -4.9], [1.539, 3.079, -4.9], [1.537, 6.156, -4.9], [1.54, 9.234, -4.896], [-1.542, 9.235, -4.9], [4.618, 6.155, -4.896], [0.0, 0.0, -3.81], [0.0, 3.079, -3.81], [-3.079, 3.079, -3.81], [-3.079, 6.157, -3.81], [3.079, 3.079, -3.81], [3.079, 6.157, -3.81], [0.0, 6.157, -3.81], [0.0, 9.236, -3.81], [0.0, 1.539, -2.721], [0.0, 4.618, -2.721], [-3.079, 4.618, -2.721], [-3.079, 7.696, -2.721], [3.079, 4.618, -2.721], [3.079, 7.696, -2.721], [0.0, 7.696, -2.721], [0.0, 10.775, -2.721], [1.539, 10.775, -1.633], [1.539, 1.539, -1.633], [4.618, 7.696, -1.633], [-1.539, 4.618, -1.633], [-1.539, 7.696, -1.633], [4.618, 4.618, -1.633], [1.539, 4.618, -1.633], [1.539, 7.696, -1.633], [-4.618, 6.157, -0.544], [1.539, 3.079, -0.544], [-1.539, 3.079, -0.544], [-1.539, 6.157, -0.544], [-1.539, 9.236, -0.544], [4.618, 6.157, -0.544], [1.539, 6.157, -0.544], [1.539, 9.236, -0.544], [-3.079, 3.079, 0.544], [-3.079, 6.157, 0.544], [0.0, 0.0, 0.544], [0.0, 3.079, 0.544], [0.0, 6.157, 0.544], [0.0, 9.236, 0.544], [3.079, 3.079, 0.544], [3.079, 6.157, 0.544], [-3.079, 4.618, 1.633], [-3.079, 7.696, 1.633], [0.0, 1.539, 1.633], [0.0, 4.618, 1.633], [0.0, 7.696, 1.633], [0.0, 10.775, 1.633], [3.079, 4.618, 1.633], [3.079, 7.696, 1.633], [4.618, 7.696, 2.721], [-1.539, 4.618, 2.721], [-4.618, 4.618, 2.721], [1.539, 1.539, 2.721], [1.539, 4.618, 2.721], [1.539, 7.696, 2.721], [-1.539, 7.696, 2.721], [4.618, 4.618, 2.721], [-1.539, 3.079, 3.81], [-1.539, 6.157, 3.81], [-4.618, 6.157, 3.81], [1.539, 3.079, 3.81], [1.539, 6.157, 3.81], [1.539, 9.236, 3.81], [-1.539, 9.236, 3.81], [4.618, 6.157, 3.81], [-0.005, 0.008, 4.899], [-0.0, 3.075, 4.901], [-3.083, 3.087, 4.899], [-3.079, 6.154, 4.901], [3.078, 3.079, 4.9], [3.083, 6.15, 4.898], [-0.001, 6.158, 4.9], [0.004, 9.229, 4.898], [3.079, 7.698, 5.967], [0.001, 10.776, 5.967], [-3.081, 7.694, 5.986], [-0.003, 4.616, 5.986], [3.086, 4.612, 6.001], [0.007, 7.691, 6.001], [-0.01, 1.544, 6.006], [-3.089, 4.623, 6.005], [-1.547, 7.692, 7.076], [1.531, 4.614, 7.076], [-1.503, 10.769, 7.074], [1.575, 7.69, 7.074], [-1.536, 4.615, 7.084], [-4.614, 7.694, 7.084], [4.58, 7.707, 7.084], [1.501, 10.785, 7.084], [-1.543, 6.155, 8.141], [4.618, 6.156, 8.126], [1.536, 3.077, 8.141], [1.539, 9.234, 8.126], [1.571, 6.151, 8.186], [-1.508, 9.23, 8.185], [-1.572, 3.085, 8.207], [-4.651, 6.163, 8.207], [3.079, 3.246, 9.202], [0.0, 6.325, 9.202], [0.048, 8.899, 9.236], [3.127, 5.82, 9.236], [0.004, 2.88, 9.24], [-3.074, 5.958, 9.24], [-0.059, 0.37, 9.252], [-3.138, 3.449, 9.252], [-0.059, 4.645, 11.061], [-3.138, 7.723, 11.061], [1.53, 9.322, 11.245], [4.608, 6.244, 11.245], [-0.435, 7.413, 11.618], [2.643, 4.335, 11.618], [0.355, 2.009, 11.944], [-2.723, 5.087, 11.944], [2.968, 7.704, 12.721], [-0.111, 10.782, 12.721], [0.678, 5.446, 13.646], [-2.401, 8.525, 13.646], [-4.358, 6.548, 13.751], [-1.279, 3.47, 13.751], [0.296, 8.125, 14.114], [3.374, 5.046, 14.114], [2.214, 10.041, 14.504], [5.293, 6.963, 14.504], [-1.812, 6.024, 15.066], [1.266, 2.946, 15.066], [-0.755, 10.163, 15.737], [2.324, 7.084, 15.737], [-4.767, 6.144, 16.496], [-1.688, 3.065, 16.496], [-2.813, 8.102, 16.619], [0.266, 5.023, 16.619], [1.821, 9.654, 17.211], [4.9, 6.576, 17.211], [-0.145, 7.689, 17.299], [2.934, 4.61, 17.299], [-2.294, 5.536, 18.12], [0.784, 2.458, 18.12], [-0.278, 10.647, 18.761], [2.801, 7.569, 18.761], [-2.394, 8.497, 19.287], [0.685, 5.418, 19.287]]}}, {"contact_face": "(001)", "contact_strains_percent": [3.5, 1.3], "area_angstrom2": 56.9, "formula": "C60Au19Mg35Si66", "electron_barrier_eV": 0.53, "hole_barrier_eV": 1.69, "interface_energy_J_per_m2": 1.84, "k_mesh": [4, 4, 1], "largest_force_eV_per_angstrom": 0.073, "relaxation_settled": true, "thickest_mixed_layer_angstrom": 0.0, "contact_atoms": 54, "contact_atoms_over_3.6_angstrom_from_the_semiconductors": 40, "structure_from_the_learned_potential": {"lattice_angstrom": [[6.157, 0.0, 0.0], [0.0, 9.236, 0.0], [2.495, -3.11, 42.628]], "species": ["Mg", "Mg", "Au", "Au", "Mg", "Mg", "Mg", "Mg", "Au", "Au", "Mg", "Mg", "Au", "Si", "Si", "Si", "Si", "Si", "Si", "C", "C", "C", "C", "C", "C", "Si", "Si", "Si", "Si", "Si", "Si", "C", "C", "C", "C", "C", "C", "Si", "Si", "Si", "Si", "Si", "Si", "C", "C", "C", "C", "C", "C", "Si", "Si", "Si", "Si", "Si", "Si", "C", "C", "C", "C", "C", "C", "Si", "Si", "Si", "Si", "Si", "Si", "C", "C", "C", "C", "C", "C", "Si", "Si", "Si", "Si", "Si", "Si", "C", "C", "C", "C", "C", "C", "Si", "Si", "Si", "Si", "Si", "Si", "C", "C", "C", "C", "C", "C", "Si", "Si", "Si", "Si", "Si", "Si", "C", "C", "C", "C", "C", "C", "Si", "Si", "Si", "Si", "Si", "Si", "C", "C", "C", "C", "C", "C", "Si", "Si", "Si", "Si", "Si", "Si", "C", "C", "C", "C", "C", "C", "Si", "Si", "Si", "Si", "Si", "Si", "Au", "Au", "Mg", "Mg", "Mg", "Mg", "Mg", "Au", "Au", "Mg", "Mg", "Mg", "Mg", "Au", "Au", "Mg", "Mg", "Mg", "Mg", "Au", "Au", "Mg", "Mg", "Mg", "Mg", "Au", "Au", "Mg", "Mg", "Mg", "Mg", "Au", "Au", "Mg", "Mg", "Mg", "Mg", "Au", "Au", "Mg", "Mg"], "cartesian_positions_angstrom": [[3.172, 8.46, -15.371], [3.171, 3.857, -15.371], [1.484, 1.544, -14.793], [1.554, 6.159, -14.679], [5.014, 1.542, -14.476], [5.035, 6.16, -14.246], [0.972, 8.356, -13.049], [0.97, 3.963, -13.048], [4.352, 8.376, -12.795], [4.349, 3.946, -12.794], [2.941, 1.543, -12.589], [2.868, 6.163, -12.061], [0.006, 1.539, -12.057], [4.948, 4.576, -10.386], [4.948, 7.747, -10.386], [1.235, 4.596, -10.337], [1.236, 7.728, -10.336], [4.43, 1.544, -10.301], [1.706, 1.544, -10.269], [4.619, 6.161, -9.339], [1.526, 6.161, -9.283], [4.618, 3.088, -9.248], [4.618, 9.235, -9.248], [1.543, 3.091, -9.227], [1.543, 9.234, -9.227], [3.082, 6.161, -8.232], [6.144, 6.161, -8.177], [3.086, 3.108, -8.162], [3.086, 9.214, -8.162], [6.152, 3.07, -8.151], [6.152, 0.016, -8.152], [3.082, 7.677, -7.093], [3.082, 4.645, -7.093], [3.082, 1.542, -7.089], [6.15, 4.624, -7.083], [6.15, 7.698, -7.083], [-0.001, 1.542, -7.062], [1.541, 7.69, -5.996], [1.541, 4.628, -5.996], [4.614, 7.692, -5.988], [4.614, 4.626, -5.989], [1.545, 1.542, -5.986], [4.614, 1.541, -5.983], [1.541, 3.085, -4.905], [1.538, 6.158, -4.902], [1.541, -0.002, -4.905], [4.615, 3.083, -4.901], [4.618, 6.159, -4.898], [4.615, -0.001, -4.901], [3.079, 0.0, -3.81], [3.079, 3.079, -3.81], [3.079, 6.157, -3.81], [6.157, 0.0, -3.81], [6.157, 3.079, -3.81], [6.157, 6.157, -3.81], [3.079, 1.539, -2.721], [3.079, 4.618, -2.721], [3.079, 7.696, -2.721], [6.157, 1.539, -2.721], [6.157, 4.618, -2.721], [6.157, 7.696, -2.721], [4.618, 7.696, -1.633], [4.618, 1.539, -1.633], [4.618, 4.618, -1.633], [1.539, 7.696, -1.633], [1.539, 1.539, -1.633], [1.539, 4.618, -1.633], [4.618, 0.0, -0.544], [4.618, 3.079, -0.544], [4.618, 6.157, -0.544], [1.539, 0.0, -0.544], [1.539, 3.079, -0.544], [1.539, 6.157, -0.544], [0.0, 6.157, 0.544], [0.0, 0.0, 0.544], [0.0, 3.079, 0.544], [3.079, 6.157, 0.544], [3.079, 0.0, 0.544], [3.079, 3.079, 0.544], [0.0, 7.696, 1.633], [0.0, 1.539, 1.633], [0.0, 4.618, 1.633], [3.079, 7.696, 1.633], [3.079, 1.539, 1.633], [3.079, 4.618, 1.633], [1.539, 4.618, 2.721], [1.539, 7.696, 2.721], [1.539, 1.539, 2.721], [4.618, 4.618, 2.721], [4.618, 7.696, 2.721], [4.618, 1.539, 2.721], [1.539, 6.157, 3.81], [1.539, 0.0, 3.81], [1.539, 3.079, 3.81], [4.618, 6.157, 3.81], [4.618, 0.0, 3.81], [4.618, 3.079, 3.81], [3.08, 3.076, 4.9], [3.079, 6.16, 4.897], [3.079, -0.007, 4.897], [6.156, 3.077, 4.902], [6.157, 6.159, 4.898], [6.157, -0.007, 4.898], [3.08, 4.626, 5.985], [3.08, 1.526, 5.985], [6.156, 4.625, 5.988], [6.156, 1.527, 5.988], [3.082, 7.694, 5.996], [6.156, 7.694, 5.999], [1.541, 1.524, 7.07], [1.541, 4.626, 7.07], [4.616, 4.632, 7.074], [4.617, 1.518, 7.074], [1.542, 7.693, 7.086], [4.617, 7.693, 7.097], [4.616, 3.074, 8.12], [1.542, 3.075, 8.13], [1.542, 9.227, 8.185], [1.542, 6.158, 8.184], [4.616, 9.22, 8.208], [4.617, 6.165, 8.206], [6.148, 3.073, 9.193], [3.088, 3.074, 9.202], [0.015, 6.153, 9.289], [0.014, 9.228, 9.291], [3.066, 9.229, 9.3], [3.066, 6.153, 9.297], [6.155, 4.582, 10.304], [6.155, 1.565, 10.305], [3.079, 4.584, 10.322], [3.077, 1.565, 10.323], [0.04, 7.69, 10.416], [3.035, 7.69, 10.432], [1.532, 4.294, 11.364], [1.53, 1.846, 11.372], [4.624, 4.493, 11.407], [4.621, 1.655, 11.406], [4.619, 7.68, 11.431], [1.533, 7.687, 11.65], [1.512, 0.477, 13.356], [1.515, 5.636, 13.362], [4.912, 0.027, 13.482], [4.93, 6.124, 13.496], [5.081, 3.075, 13.801], [2.061, 3.051, 14.505], [2.132, 7.674, 14.986], [3.581, 5.233, 15.568], [3.576, 0.869, 15.58], [0.38, 0.797, 15.928], [0.389, 5.303, 15.934], [4.452, 3.051, 16.968], [4.486, 7.667, 16.804], [1.09, 3.049, 17.36], [0.917, 7.67, 17.492], [2.632, 0.687, 18.176], [2.635, 5.414, 18.172], [5.724, 0.727, 18.947], [5.726, 5.369, 18.947], [4.091, 3.049, 19.674], [4.083, 7.666, 19.59], [1.367, 3.049, 20.06], [1.393, 7.666, 20.126], [3.514, 0.733, 21.113], [3.513, 5.363, 21.112], [0.795, 0.751, 21.522], [0.795, 5.348, 21.522], [5.301, 3.049, 22.238], [5.308, 7.666, 22.221], [2.217, 3.05, 23.086], [2.235, 7.668, 23.06], [3.852, 0.75, 23.794], [3.852, 5.351, 23.793], [0.406, 0.758, 24.205], [0.406, 5.344, 24.206], [4.444, 3.05, 25.254], [4.461, 7.668, 25.219], [0.991, 3.051, 25.681], [1.02, 7.669, 25.544], [2.635, 0.767, 26.387], [2.636, 5.335, 26.385]]}, "structure_relaxed_in_r2scan": {"lattice_angstrom": [[6.157, 0.0, 0.0], [0.0, 9.236, 0.0], [2.373, -3.108, 42.652]], "species": ["Mg", "Mg", "Au", "Au", "Mg", "Mg", "Mg", "Mg", "Au", "Au", "Mg", "Mg", "Au", "Si", "Si", "Si", "Si", "Si", "Si", "C", "C", "C", "C", "C", "C", "Si", "Si", "Si", "Si", "Si", "Si", "C", "C", "C", "C", "C", "C", "Si", "Si", "Si", "Si", "Si", "Si", "C", "C", "C", "C", "C", "C", "Si", "Si", "Si", "Si", "Si", "Si", "C", "C", "C", "C", "C", "C", "Si", "Si", "Si", "Si", "Si", "Si", "C", "C", "C", "C", "C", "C", "Si", "Si", "Si", "Si", "Si", "Si", "C", "C", "C", "C", "C", "C", "Si", "Si", "Si", "Si", "Si", "Si", "C", "C", "C", "C", "C", "C", "Si", "Si", "Si", "Si", "Si", "Si", "C", "C", "C", "C", "C", "C", "Si", "Si", "Si", "Si", "Si", "Si", "C", "C", "C", "C", "C", "C", "Si", "Si", "Si", "Si", "Si", "Si", "C", "C", "C", "C", "C", "C", "Si", "Si", "Si", "Si", "Si", "Si", "Au", "Au", "Mg", "Mg", "Mg", "Mg", "Mg", "Au", "Au", "Mg", "Mg", "Mg", "Mg", "Au", "Au", "Mg", "Mg", "Mg", "Mg", "Au", "Au", "Mg", "Mg", "Mg", "Mg", "Au", "Au", "Mg", "Mg", "Mg", "Mg", "Au", "Au", "Mg", "Mg", "Mg", "Mg", "Au", "Au", "Mg", "Mg"], "cartesian_positions_angstrom": [[3.185, 8.482, -15.341], [3.185, 3.838, -15.342], [1.489, 1.542, -14.732], [1.583, 6.159, -14.672], [4.993, 1.542, -14.48], [5.023, 6.16, -14.296], [0.973, 8.324, -13.025], [0.972, 3.994, -13.025], [4.363, 8.345, -12.791], [4.363, 3.974, -12.792], [2.958, 1.542, -12.538], [2.898, 6.159, -11.996], [0.006, 1.54, -12.056], [4.934, 4.569, -10.389], [4.934, 7.748, -10.388], [1.245, 4.584, -10.348], [1.245, 7.732, -10.348], [4.442, 1.54, -10.293], [1.701, 1.54, -10.256], [4.617, 6.158, -9.351], [1.525, 6.158, -9.294], [4.616, 3.085, -9.247], [4.616, 9.232, -9.247], [1.539, 3.084, -9.224], [1.539, 9.232, -9.224], [3.081, 6.158, -8.239], [6.144, 6.158, -8.188], [3.083, 3.108, -8.162], [3.083, 9.207, -8.162], [6.151, 3.061, -8.153], [6.151, 0.019, -8.153], [3.081, 7.673, -7.091], [3.081, 4.642, -7.091], [3.082, 1.54, -7.086], [6.149, 4.62, -7.086], [6.149, 7.695, -7.085], [-0.004, 1.54, -7.053], [1.539, 7.687, -5.998], [1.539, 4.627, -5.999], [4.614, 7.689, -5.992], [4.614, 4.626, -5.993], [1.546, 1.54, -5.987], [4.61, 1.54, -5.982], [1.542, 3.084, -4.903], [1.538, 6.157, -4.899], [1.542, -0.005, -4.903], [4.614, 3.083, -4.899], [4.618, 6.157, -4.896], [4.614, -0.004, -4.899], [3.079, 0.0, -3.81], [3.079, 3.079, -3.81], [3.079, 6.157, -3.81], [6.157, 0.0, -3.81], [6.157, 3.079, -3.81], [6.157, 6.157, -3.81], [3.079, 1.539, -2.721], [3.079, 4.618, -2.721], [3.079, 7.696, -2.721], [6.157, 1.539, -2.721], [6.157, 4.618, -2.721], [6.157, 7.696, -2.721], [4.618, 7.696, -1.633], [4.618, 1.539, -1.633], [4.618, 4.618, -1.633], [1.539, 7.696, -1.633], [1.539, 1.539, -1.633], [1.539, 4.618, -1.633], [4.618, 0.0, -0.544], [4.618, 3.079, -0.544], [4.618, 6.157, -0.544], [1.539, 0.0, -0.544], [1.539, 3.079, -0.544], [1.539, 6.157, -0.544], [0.0, 6.157, 0.544], [0.0, 0.0, 0.544], [0.0, 3.079, 0.544], [3.079, 6.157, 0.544], [3.079, 0.0, 0.544], [3.079, 3.079, 0.544], [0.0, 7.696, 1.633], [0.0, 1.539, 1.633], [0.0, 4.618, 1.633], [3.079, 7.696, 1.633], [3.079, 1.539, 1.633], [3.079, 4.618, 1.633], [1.539, 4.618, 2.721], [1.539, 7.696, 2.721], [1.539, 1.539, 2.721], [4.618, 4.618, 2.721], [4.618, 7.696, 2.721], [4.618, 1.539, 2.721], [1.539, 6.157, 3.81], [1.539, 0.0, 3.81], [1.539, 3.079, 3.81], [4.618, 6.157, 3.81], [4.618, 0.0, 3.81], [4.618, 3.079, 3.81], [3.081, 3.078, 4.899], [3.08, 6.16, 4.895], [3.08, -0.006, 4.895], [6.158, 3.078, 4.9], [6.158, 6.16, 4.896], [6.158, -0.006, 4.896], [3.086, 4.626, 5.983], [3.085, 1.528, 5.982], [6.162, 4.626, 5.985], [6.162, 1.527, 5.984], [3.086, 7.694, 5.993], [6.162, 7.694, 5.994], [1.548, 1.527, 7.067], [1.548, 4.625, 7.067], [4.624, 4.632, 7.071], [4.624, 1.52, 7.07], [1.548, 7.694, 7.083], [4.624, 7.694, 7.092], [4.626, 3.075, 8.115], [1.552, 3.076, 8.128], [1.551, 9.23, 8.176], [1.552, 6.158, 8.175], [4.627, 9.222, 8.197], [4.627, 6.166, 8.197], [6.159, 3.075, 9.186], [3.1, 3.075, 9.194], [0.027, 6.154, 9.28], [0.027, 9.231, 9.281], [3.076, 9.232, 9.286], [3.076, 6.154, 9.286], [6.172, 4.581, 10.296], [6.172, 1.569, 10.298], [3.096, 4.582, 10.311], [3.096, 1.568, 10.312], [0.055, 7.692, 10.409], [3.049, 7.692, 10.421], [1.55, 4.323, 11.386], [1.551, 1.825, 11.388], [4.641, 4.527, 11.384], [4.641, 1.621, 11.386], [4.632, 7.689, 11.418], [1.547, 7.69, 11.647], [1.518, 0.47, 13.373], [1.513, 5.668, 13.373], [4.907, 0.007, 13.535], [4.9, 6.132, 13.535], [4.959, 3.07, 13.849], [1.964, 3.061, 14.59], [2.093, 7.683, 15.022], [3.551, 5.246, 15.607], [3.553, 0.869, 15.612], [0.368, 0.801, 15.943], [0.365, 5.322, 15.938], [4.399, 3.058, 17.003], [4.446, 7.675, 16.849], [1.033, 3.061, 17.365], [0.895, 7.675, 17.481], [2.6, 0.713, 18.197], [2.601, 5.399, 18.195], [5.69, 0.744, 18.926], [5.693, 5.362, 18.926], [4.087, 3.052, 19.749], [4.096, 7.67, 19.66], [1.344, 3.053, 20.068], [1.374, 7.67, 20.124], [3.518, 0.731, 21.152], [3.517, 5.372, 21.151], [0.78, 0.748, 21.496], [0.78, 5.357, 21.497], [5.305, 3.051, 22.318], [5.317, 7.669, 22.294], [2.233, 3.051, 23.075], [2.26, 7.669, 23.071], [3.836, 0.746, 23.846], [3.836, 5.356, 23.845], [0.398, 0.753, 24.206], [0.398, 5.349, 24.207], [4.42, 3.051, 25.294], [4.441, 7.669, 25.306], [0.988, 3.051, 25.601], [1.018, 7.669, 25.512], [2.579, 0.762, 26.439], [2.579, 5.341, 26.44]]}}, {"contact_face": "(011)", "contact_strains_percent": [1.3, -2.8], "area_angstrom2": 56.9, "formula": "C54Au14Mg24Si60", "electron_barrier_eV": 0.51, "hole_barrier_eV": 1.71, "interface_energy_J_per_m2": 1.95, "rough_electron_barriers_at_the_semiconductors_upper_and_lower_faces_from_the_field_in_its_middle_eV": [0.33, 0.69], "k_mesh": [4, 4, 1], "largest_force_eV_per_angstrom": 0.073, "relaxation_settled": true, "thickest_mixed_layer_angstrom": 0.0, "contact_atoms": 38, "contact_atoms_over_3.6_angstrom_from_the_semiconductors": 26, "structure_from_the_learned_potential": {"lattice_angstrom": [[6.157, 0.0, 0.0], [0.0, 9.236, 0.0], [-0.325, 1.921, 34.627]], "species": ["Mg", "Mg", "Mg", "Mg", "Mg", "Mg", "Au", "Au", "Au", "Si", "Si", "Si", "Si", "Si", "Si", "C", "C", "C", "C", "C", "C", "Si", "Si", "Si", "Si", "Si", "Si", "C", "C", "C", "C", "C", "C", "Si", "Si", "Si", "Si", "Si", "Si", "C", "C", "C", "C", "C", "C", "Si", "Si", "Si", "Si", "Si", "Si", "C", "C", "C", "C", "C", "C", "Si", "Si", "Si", "Si", "Si", "Si", "C", "C", "C", "C", "C", "C", "Si", "Si", "Si", "Si", "Si", "Si", "C", "C", "C", "C", "C", "C", "Si", "Si", "Si", "Si", "Si", "Si", "C", "C", "C", "C", "C", "C", "Si", "Si", "Si", "Si", "Si", "Si", "C", "C", "C", "C", "C", "C", "Si", "Si", "Si", "Si", "Si", "Si", "C", "C", "C", "C", "C", "C", "Si", "Si", "Si", "Si", "Si", "Si", "Au", "Au", "Au", "Mg", "Mg", "Mg", "Mg", "Mg", "Mg", "Mg", "Mg", "Au", "Au", "Au", "Au", "Mg", "Mg", "Mg", "Mg", "Mg", "Mg", "Mg", "Mg", "Au", "Au", "Au", "Au", "Mg", "Mg"], "cartesian_positions_angstrom": [[2.047, 1.97, -14.372], [4.618, 6.535, -14.237], [1.422, 5.904, -13.943], [5.311, 1.002, -13.298], [2.78, 8.343, -12.709], [3.408, 4.131, -12.69], [0.019, 7.738, -12.24], [6.133, 4.557, -12.154], [3.054, 1.612, -11.948], [4.445, 7.719, -10.404], [1.734, 4.605, -10.378], [1.693, 7.706, -10.34], [1.241, 1.54, -10.34], [4.908, 1.547, -10.327], [4.454, 4.616, -10.306], [1.555, 6.151, -9.282], [4.607, 6.18, -9.281], [4.619, 9.236, -9.264], [1.533, 3.083, -9.256], [1.522, 9.236, -9.248], [4.627, 3.08, -9.233], [0.002, 6.163, -8.205], [3.076, 0.02, -8.18], [3.075, 3.06, -8.171], [3.08, 6.164, -8.165], [6.15, 9.216, -8.163], [0.007, 3.103, -8.157], [3.078, 4.616, -7.087], [3.077, 7.707, -7.087], [-0.0, 1.54, -7.086], [-0.001, 7.682, -7.084], [0.0, 4.64, -7.084], [3.077, 1.538, -7.072], [4.618, 4.623, -5.991], [1.54, 4.624, -5.991], [4.616, 7.696, -5.992], [1.539, 7.697, -5.991], [4.62, 1.54, -5.988], [1.536, 1.538, -5.987], [1.538, 3.082, -4.903], [1.541, 6.16, -4.899], [1.538, -0.001, -4.9], [4.618, 3.082, -4.902], [4.616, 6.159, -4.9], [4.619, -0.0, -4.901], [3.079, 0.0, -3.81], [3.079, 3.079, -3.81], [3.079, 6.157, -3.81], [6.157, 0.0, -3.81], [6.157, 3.079, -3.81], [6.157, 6.157, -3.81], [3.079, 1.539, -2.721], [3.079, 4.618, -2.721], [3.079, 7.696, -2.721], [6.157, 1.539, -2.721], [6.157, 4.618, -2.721], [6.157, 7.696, -2.721], [4.618, 7.696, -1.633], [4.618, 1.539, -1.633], [4.618, 4.618, -1.633], [1.539, 7.696, -1.633], [1.539, 1.539, -1.633], [1.539, 4.618, -1.633], [4.618, 0.0, -0.544], [4.618, 3.079, -0.544], [4.618, 6.157, -0.544], [1.539, 0.0, -0.544], [1.539, 3.079, -0.544], [1.539, 6.157, -0.544], [0.0, 6.157, 0.544], [0.0, 0.0, 0.544], [0.0, 3.079, 0.544], [3.079, 6.157, 0.544], [3.079, 0.0, 0.544], [3.079, 3.079, 0.544], [0.0, 7.696, 1.633], [0.0, 1.539, 1.633], [0.0, 4.618, 1.633], [3.079, 7.696, 1.633], [3.079, 1.539, 1.633], [3.079, 4.618, 1.633], [1.539, 4.618, 2.721], [1.539, 7.696, 2.721], [1.539, 1.539, 2.721], [4.618, 4.618, 2.721], [4.618, 7.696, 2.721], [4.618, 1.539, 2.721], [1.539, 6.157, 3.81], [1.539, 0.0, 3.81], [1.539, 3.079, 3.81], [4.618, 6.157, 3.81], [4.618, 0.0, 3.81], [4.618, 3.079, 3.81], [3.079, 3.067, 4.895], [3.079, 6.161, 4.897], [3.079, -0.002, 4.896], [6.157, 3.064, 4.898], [6.157, 6.169, 4.899], [6.157, -0.002, 4.906], [0.002, 4.615, 5.958], [3.081, 4.611, 5.97], [3.076, 7.706, 5.997], [3.079, 1.525, 5.997], [6.156, 1.525, 6.016], [6.156, 7.709, 6.02], [1.531, 4.608, 7.035], [4.632, 4.611, 7.036], [1.554, 1.52, 7.101], [1.554, 7.711, 7.106], [4.603, 1.52, 7.106], [4.599, 7.712, 7.105], [1.55, 6.135, 8.124], [4.609, 6.14, 8.126], [1.55, 3.084, 8.137], [4.626, 3.087, 8.139], [1.558, 0.004, 8.249], [4.579, -0.002, 8.251], [6.157, 6.179, 9.148], [0.014, 2.955, 9.195], [3.091, 3.364, 9.208], [3.084, 5.9, 9.223], [6.148, 9.229, 9.343], [3.062, 0.028, 9.438], [0.077, 4.54, 11.021], [3.011, 7.403, 11.182], [2.934, 2.011, 11.223], [0.239, 7.26, 11.43], [5.604, 1.699, 11.514], [3.729, 4.705, 11.871], [1.736, 0.134, 12.748], [4.548, 8.499, 13.254], [1.147, 3.551, 13.228], [2.253, 6.538, 13.799], [3.569, 2.108, 13.967], [5.671, 6.003, 13.814], [6.064, 1.388, 14.335], [2.795, 4.346, 15.289], [2.902, 8.966, 15.318], [5.487, 3.846, 15.556], [0.34, 8.2, 15.482], [1.628, 2.015, 16.487], [4.121, 6.601, 16.362], [1.114, 5.701, 17.137], [4.746, 1.099, 16.954], [3.503, 3.948, 17.903], [2.368, 8.581, 17.939], [6.069, 3.437, 18.278], [5.865, 7.973, 18.134], [2.837, 6.26, 19.231], [3.125, 1.599, 19.289], [5.416, 5.684, 19.697], [0.348, 1.12, 19.512]]}, "structure_relaxed_in_r2scan": {"lattice_angstrom": [[6.157, 0.0, 0.0], [0.0, 9.236, 0.0], [-0.34, 2.031, 34.821]], "species": ["Mg", "Mg", "Mg", "Mg", "Mg", "Mg", "Au", "Au", "Au", "Si", "Si", "Si", "Si", "Si", "Si", "C", "C", "C", "C", "C", "C", "Si", "Si", "Si", "Si", "Si", "Si", "C", "C", "C", "C", "C", "C", "Si", "Si", "Si", "Si", "Si", "Si", "C", "C", "C", "C", "C", "C", "Si", "Si", "Si", "Si", "Si", "Si", "C", "C", "C", "C", "C", "C", "Si", "Si", "Si", "Si", "Si", "Si", "C", "C", "C", "C", "C", "C", "Si", "Si", "Si", "Si", "Si", "Si", "C", "C", "C", "C", "C", "C", "Si", "Si", "Si", "Si", "Si", "Si", "C", "C", "C", "C", "C", "C", "Si", "Si", "Si", "Si", "Si", "Si", "C", "C", "C", "C", "C", "C", "Si", "Si", "Si", "Si", "Si", "Si", "C", "C", "C", "C", "C", "C", "Si", "Si", "Si", "Si", "Si", "Si", "Au", "Au", "Au", "Mg", "Mg", "Mg", "Mg", "Mg", "Mg", "Mg", "Mg", "Au", "Au", "Au", "Au", "Mg", "Mg", "Mg", "Mg", "Mg", "Mg", "Mg", "Mg", "Au", "Au", "Au", "Au", "Mg", "Mg"], "cartesian_positions_angstrom": [[2.143, 1.824, -14.435], [4.64, 6.362, -14.206], [1.425, 5.882, -13.967], [5.825, 1.321, -12.722], [2.925, 8.222, -12.731], [3.332, 4.069, -12.654], [0.011, 7.708, -12.256], [6.133, 4.407, -12.22], [3.058, 1.51, -11.942], [4.444, 7.721, -10.393], [1.722, 4.597, -10.394], [1.701, 7.721, -10.363], [1.242, 1.543, -10.3], [4.864, 1.542, -10.251], [4.457, 4.603, -10.332], [1.556, 6.154, -9.31], [4.604, 6.168, -9.299], [4.61, 9.221, -9.238], [1.531, 3.09, -9.254], [1.527, 9.233, -9.246], [4.619, 3.09, -9.222], [0.003, 6.161, -8.225], [3.069, 0.019, -8.169], [3.068, 3.062, -8.165], [3.076, 6.16, -8.18], [6.152, 9.209, -8.158], [0.004, 3.108, -8.152], [3.074, 4.618, -7.085], [3.074, 7.7, -7.085], [-0.001, 1.54, -7.081], [0.0, 7.676, -7.082], [0.001, 4.644, -7.081], [3.073, 1.54, -7.063], [4.615, 4.625, -5.994], [1.539, 4.626, -5.991], [4.615, 7.691, -5.994], [1.538, 7.691, -5.991], [4.619, 1.541, -5.988], [1.533, 1.539, -5.985], [1.537, 3.082, -4.899], [1.541, 6.158, -4.894], [1.537, -0.003, -4.898], [4.619, 3.082, -4.9], [4.615, 6.158, -4.896], [4.619, -0.003, -4.9], [3.079, 0.0, -3.81], [3.079, 3.079, -3.81], [3.079, 6.157, -3.81], [6.157, 0.0, -3.81], [6.157, 3.079, -3.81], [6.157, 6.157, -3.81], [3.079, 1.539, -2.721], [3.079, 4.618, -2.721], [3.079, 7.696, -2.721], [6.157, 1.539, -2.721], [6.157, 4.618, -2.721], [6.157, 7.696, -2.721], [4.618, 7.696, -1.633], [4.618, 1.539, -1.633], [4.618, 4.618, -1.633], [1.539, 7.696, -1.633], [1.539, 1.539, -1.633], [1.539, 4.618, -1.633], [4.618, 0.0, -0.544], [4.618, 3.079, -0.544], [4.618, 6.157, -0.544], [1.539, 0.0, -0.544], [1.539, 3.079, -0.544], [1.539, 6.157, -0.544], [0.0, 6.157, 0.544], [0.0, 0.0, 0.544], [0.0, 3.079, 0.544], [3.079, 6.157, 0.544], [3.079, 0.0, 0.544], [3.079, 3.079, 0.544], [0.0, 7.696, 1.633], [0.0, 1.539, 1.633], [0.0, 4.618, 1.633], [3.079, 7.696, 1.633], [3.079, 1.539, 1.633], [3.079, 4.618, 1.633], [1.539, 4.618, 2.721], [1.539, 7.696, 2.721], [1.539, 1.539, 2.721], [4.618, 4.618, 2.721], [4.618, 7.696, 2.721], [4.618, 1.539, 2.721], [1.539, 6.157, 3.81], [1.539, 0.0, 3.81], [1.539, 3.079, 3.81], [4.618, 6.157, 3.81], [4.618, 0.0, 3.81], [4.618, 3.079, 3.81], [3.079, 3.071, 4.894], [3.078, 6.161, 4.894], [3.078, 0.001, 4.895], [6.158, 3.068, 4.896], [6.157, 6.166, 4.897], [6.158, 0.0, 4.905], [0.003, 4.616, 5.96], [3.08, 4.613, 5.972], [3.076, 7.704, 5.987], [3.078, 1.531, 5.995], [6.158, 1.53, 6.012], [6.156, 7.705, 6.011], [1.532, 4.614, 7.039], [4.63, 4.614, 7.038], [1.552, 1.527, 7.099], [1.555, 7.707, 7.093], [4.605, 1.528, 7.096], [4.599, 7.708, 7.088], [1.555, 6.138, 8.131], [4.611, 6.142, 8.127], [1.548, 3.091, 8.15], [4.621, 3.092, 8.142], [1.552, -0.001, 8.227], [4.583, -0.003, 8.221], [6.158, 6.212, 9.164], [0.006, 3.013, 9.209], [3.089, 3.286, 9.24], [3.089, 5.961, 9.242], [6.14, 9.203, 9.31], [3.068, 0.009, 9.384], [0.054, 4.592, 11.063], [2.996, 7.464, 11.214], [3.006, 1.856, 11.243], [0.22, 7.312, 11.476], [5.732, 1.7, 11.514], [3.613, 4.672, 11.772], [1.74, 0.133, 12.947], [4.53, 8.578, 13.318], [1.108, 3.596, 13.31], [2.285, 6.516, 13.835], [3.601, 2.195, 13.972], [5.573, 6.015, 13.792], [6.058, 1.433, 14.472], [2.764, 4.339, 15.418], [2.917, 8.912, 15.443], [5.512, 3.919, 15.641], [0.319, 8.178, 15.573], [1.651, 2.005, 16.565], [4.13, 6.59, 16.478], [1.156, 5.757, 17.3], [4.754, 1.13, 17.065], [3.558, 3.942, 18.028], [2.36, 8.561, 18.107], [6.17, 3.489, 18.289], [5.835, 8.05, 18.306], [2.858, 6.213, 19.418], [3.047, 1.56, 19.37], [5.461, 5.632, 19.915], [0.13, 1.259, 19.823]]}}], "notes_on_the_results": {"notes": ["the search could add or remove atoms at the chemical potentials given, as if from a reservoir, and the interface energy includes what that gained; had the two crystals been their only source, with pure elements left over, the same cells would give 2.44 J/m², or less if those elements reacted in turn"]}, "run_times": ["structure search with the learned potential PET-MAD, 3 runs (152 to 204 atoms): 453 to 730 s each on 16 vCPUs (Intel Xeon).", "r²SCAN relaxation in our DFT code, 3 runs (152 to 204 atoms): 161 to 257 s each on 16 vCPUs (Intel Xeon).", "r²SCAN single point in our DFT code (204 atoms): 738 s on 16 vCPUs (Intel Xeon).", "r²SCAN single point in our DFT code, 2 runs (152 to 180 atoms): 192 to 230 s each on 16 vCPUs (Intel Xeon)."]}